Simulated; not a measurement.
{"formula": "MnWO4", "space_group": "P2/c", "property": "altermagnetism and spin splitting", "method": {"name": "r²SCAN+U (U = 1.7 eV on Mn and 3 eV on W)", "program": "dft", "known_error": "Its classing of a given order agreed with a second analysis for all 137 antiferromagnets in our tests, so it is as sure as the calculated order and structure."}, "notes": ["The values leave out spin–orbit coupling.", "The remaining notes are on the crystal's structure and ground state.", "In our tests on oxides of divalent Mn or Ni, the gap in r²SCAN with a U was mostly too narrow, by up to 1.8 eV.", "r²SCAN+U can choose the wrong magnetic order, or give one to a crystal that really has none."], "caution": "The crystal's structure or ground state is in some doubt; see the notes after the results.", "structure": {"cell": {"a": 4.824, "b": 5.771, "c": 5, "beta": 91.1}, "sites": [["Mn", "2e", 0, 0.1816, 0.25], ["W", "2f", 0.5, 0.6799, 0.25], ["O", "4g", 0.2483, 0.1263, 0.6048], ["O", "4g", 0.2898, 0.3969, 0.0578]], "relaxed_in": "r²SCAN+U (U = 1.7 eV on Mn and 3 eV on W)", "starting_structure": "a measured one from the Crystallography Open Database"}, "values": {"is_altermagnet": false, "largest_spin_moment_within_a_sphere_μB": 4.18}, "measured": ["Measured: ordered moment 4.5 μB (wolframite, monoclinic P2/c, for Mn, 9 K, neutron diffraction).", "Measured: ordered moment 4.6 μB (for Mn, at a low temperature, by neutron powder diffraction, on a polycrystal)."], "ground_state": {"method": "r²SCAN+U", "program": "dft", "energy_above_hull_meV_per_atom": 0, "magnetic_order": "antiferromagnetic"}, "notes_on_the_results": {"notes": ["In the calculated order, spins are parallel out to 4.44 Å, and opposed in all of the Mn–Mn pairs at 4.82 Å and in none at 5.00 Å. The real crystal's pattern can be another.", "It isn't an altermagnet, since a translation takes one spin's atoms to the other's, which makes the two spins' bands the same at every k-point. None of the orders that were searched is one.", "The remaining notes are on the crystal's structure and ground state.", "One compound that might be among its lowest competing phases, W₂₅O₇₃ (from the Materials Project, space group P2/c, with 196 atoms in its primitive cell), went uncalculated, so the energy above the hull may be too low."]}}